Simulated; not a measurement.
{"material": "amorphous Ge₂₅Se₇₅", "family": "infrared chalcogenide glasses", "design": {"base": "Se", "second": "Ge", "second_percent": 25, "third": null, "third_percent": 0, "fourth": null, "fourth_percent": 0}, "nominal_atomic_percent": {"Ge": 25.0, "Se": 75.0}, "method": "One cell of this glass, which learned potentials quenched from the melt and DFT then relaxed. One cell's values scatter about the glass's. The melts were cooled under a load, which was chosen to bring six trial glasses near their measured densities. So fast a quench leaves more disorder than a real glass has, and the composition may really crystallise or unmix. VASP then calculated the cells in r²SCAN+rVV10 at one k-point, without spin. A cell counts as relaxed if no force is over 0.15 eV/Å. A learned potential proposes how the ions follow a strain or a field, and directions in which it slides are pinned. That can leave one cell's modulus a fifth too high. The moduli are Voigt's averages, an upper bound. Neighbours are counted within 0.4 Å of the sum of their covalent radii but not across four-membered rings, and their means are over the atoms. The mean bond length averages each kind of bond's median. The formation energy is from the elements' crystals and molecules, whose runs had their own cutoff and k-meshes, with no correction. The electrons' responses are plain r²SCAN's. The spectrum is of independent electrons on a finer mesh, with the empty bands raised by HSE06's shift. Tauc's line is fitted where α is 100,000 to 400,000 per cm. The index is at 1550 nm, from that spectrum alone. The index leaves out the defects' absorption, below the Tauc gap or under 0.25 eV in r²SCAN. A nearly gapless cell's index can be a fifth from the others'.", "check_against_measurements": {"summary": "Against measurements on chalcogenide films and glasses, this method's mean error, and its root-mean-square error in a change, were: density 3% low and 4% (32 cases, and 1 with no value); Young's modulus 14% low and 20% (32 cases); index 7% high and 11% (18 cases); dielectric constant κ 4% high and 24% (8 cases, and 2 with no value); Tauc gap 22% low and 29% (27 cases). Over amorphous materials of all sorts, they were 1% high and 2% for 50 bond lengths, and 1% high and 13% for 53 coordination numbers. Between like materials the Tauc gap did no better than predicting no change. There were too few cases to judge dielectric constant κ. No formation energy or thermal conductivity was compared.", "properties": {"density": {"bar": "met", "least_change_taken_as_resolved": "10%"}, "Young's modulus": {"bar": "missed, with an error in a change of 20%, against a bar of 13% and 44% for predicting no change", "least_change_taken_as_resolved": "22%"}, "refractive index": {"bar": "missed, with an error in a change of 11%, against a bar of 3.5% and 22% for predicting no change", "least_change_taken_as_resolved": "13%"}, "mean bond length": {"bar": "missed, with an error in a change of 2.7% among films, against a bar of 2% and 22% for predicting no change", "least_change_taken_as_resolved": "4%"}, "mean coordination number": {"bar": "missed, with an error in a change of 13% (15% among films), against a bar of 10% and 69% for predicting no change", "least_change_taken_as_resolved": "17%"}}, "failed": {"Tauc gap, between like materials": "an error in a change of 29%, against a bar of 9% and 24% for predicting no change"}}, "atoms_in_the_cell": {"Ge": 25, "Se": 75}, "density_g_per_cm3": 4.197, "youngs_modulus_gpa": 15.908, "mean_coordination": 2.5, "mean_bond_length_angstrom": 2.374, "formation_energy_ev_per_atom": -0.137, "static_dielectric_constant": 8.223, "refractive_index": 2.505, "tauc_gap_ev": 1.675, "bulk_modulus_gpa": 12.024, "shear_modulus_gpa": 6.216, "electronic_dielectric_constant": 6.219, "hse06_gap_between_levels_at_gamma_ev": 1.331, "failures": [], "structure_from_the_learned_potential": {"cubic_cell_side_angstrom": 14.406, "positions_angstrom": {"Ge": [[1.274, 7.366, 0.416], [13.142, 12.794, 11.249], [3.538, 11.998, 13.852], [11.266, 1.165, 12.772], [4.411, 1.917, 3.847], [0.538, 12.631, 1.781], [12.557, 14.142, 7.936], [8.419, 12.491, 4.862], [7.445, 11.533, 8.241], [4.37, 1.87, 10.953], [2.538, 4.602, 2.288], [1.427, 9.054, 7.14], [11.847, 4.316, 11.422], [5.21, 10.984, 10.636], [4.341, 1.629, 7.562], [14.276, 14.067, 4.593], [0.265, 9.544, 10.25], [13.29, 4.028, 2.721], [4.675, 0.949, 14.35], [6.985, 6.544, 4.351], [6.086, 5.724, 1.403], [7.9, 8.759, 10.656], [12.924, 6.362, 14.093], [9.485, 9.029, 3.967], [12.463, 2.42, 5.62]], "Se": [[1.818, 12.58, 3.952], [6.424, 5.67, 12.004], [7.173, 2.917, 5.891], [3.147, 11.701, 11.56], [4.501, 10.103, 8.544], [8.051, 6.35, 10.518], [0.656, 5.625, 13.354], [12.341, 4.681, 6.21], [14.015, 10.791, 12.163], [5.371, 11.75, 7.111], [10.613, 9.804, 0.631], [8.865, 10.618, 13.699], [1.555, 13.334, 14.223], [12.596, 8.425, 10.361], [6.617, 1.43, 11.647], [0.485, 10.701, 3.124], [13.274, 12.666, 6.184], [2.218, 8.237, 10.626], [5.705, 6.659, 6.371], [7.014, 12.509, 10.364], [0.81, 10.934, 8.417], [13.622, 8.532, 0.48], [6.731, 1.513, 7.631], [6.428, 2.449, 13.751], [10.956, 1.252, 7.023], [11.14, 6.306, 12.537], [10.073, 2.004, 0.225], [7.419, 4.565, 3.03], [0.643, 13.956, 10.469], [13.349, 14.252, 2.372], [8.149, 9.256, 8.347], [4.243, 4.085, 10.02], [3.588, 6.975, 5.465], [3.412, 0.874, 1.999], [2.943, 1.522, 12.81], [12.074, 8.862, 6.491], [9.125, 7.074, 5.256], [6.87, 1.42, 3.852], [3.756, 4.141, 4.295], [5.903, 9.13, 11.893], [8.467, 0.317, 0.598], [11.232, 10.353, 4.871], [10.219, 1.157, 10.641], [3.777, 10.099, 0.867], [0.835, 3.002, 1.789], [3.477, 0.585, 5.599], [9.848, 7.998, 1.867], [9.73, 3.46, 10.715], [11.776, 5.04, 1.256], [3.207, 8.344, 13.838], [10.185, 13.562, 3.745], [3.149, 9.286, 5.477], [13.93, 5.366, 4.588], [1.972, 7.17, 8.545], [1.654, 6.755, 2.695], [0.357, 1.751, 5.564], [13.514, 4.87, 9.84], [9.66, 12.94, 1.531], [9.106, 12.767, 7.13], [4.144, 4.624, 0.516], [9.709, 9.97, 11.613], [3.752, 0.233, 9.352], [11.59, 12.549, 9.442], [13.999, 1.164, 9.158], [11.679, 2.378, 3.391], [3.281, 3.715, 7.888], [14.176, 8.393, 5.565], [12.399, 6.671, 8.833], [5.566, 13.149, 14.216], [12.058, 13.408, 13.282], [5.869, 7.766, 2.619], [7.681, 5.801, 14.061], [6.33, 13.664, 4.596], [13.067, 2.707, 12.684], [7.556, 10.448, 4.008]]}}, "structure_relaxed_by_dft": {"cubic_cell_side_angstrom": 14.521, "positions_angstrom": {"Ge": [[1.104, 7.466, 0.276], [13.232, 12.91, 11.301], [3.544, 12.069, 13.953], [11.268, 1.086, 12.728], [4.347, 1.963, 3.916], [0.846, 12.283, 2.176], [12.745, 14.235, 7.912], [8.525, 12.772, 4.932], [7.585, 11.423, 8.282], [4.386, 1.906, 11.137], [2.54, 4.711, 2.282], [1.304, 9.207, 7.159], [11.801, 4.211, 11.293], [5.237, 11.09, 10.694], [4.431, 1.81, 7.701], [0.105, 14.135, 4.62], [0.284, 9.641, 10.372], [13.42, 4.055, 2.587], [4.669, 0.885, 0.01], [6.977, 6.815, 4.503], [6.16, 5.791, 1.579], [7.997, 8.886, 11.001], [12.982, 6.194, 13.941], [9.539, 9.263, 4.053], [12.665, 2.414, 5.519]], "Se": [[2.081, 12.875, 4.206], [6.465, 5.812, 12.448], [7.176, 3.089, 5.993], [3.194, 11.879, 11.608], [4.538, 9.961, 8.692], [8.023, 6.461, 10.876], [0.7, 5.584, 13.356], [12.445, 4.705, 6.048], [14.202, 10.959, 12.27], [5.633, 11.163, 6.98], [10.719, 10.003, 0.863], [8.951, 10.775, 14.057], [1.671, 13.332, 0.144], [12.759, 8.446, 10.556], [6.615, 1.355, 11.826], [0.317, 10.11, 2.178], [13.552, 12.769, 6.242], [2.244, 8.279, 10.6], [5.611, 6.905, 6.452], [6.989, 12.627, 10.239], [0.753, 11.047, 8.53], [13.455, 8.387, 0.207], [6.83, 1.701, 7.774], [6.445, 2.376, 13.924], [11.153, 1.242, 6.951], [11.116, 6.157, 12.462], [10.122, 2.008, 0.07], [7.491, 4.77, 3.284], [0.605, 14.145, 10.597], [13.657, 13.968, 2.47], [8.417, 9.228, 8.691], [4.488, 4.143, 10.207], [3.493, 7.121, 5.483], [3.47, 0.712, 2.11], [2.947, 1.52, 12.993], [12.093, 8.962, 6.498], [9.065, 7.439, 5.492], [6.865, 1.523, 4.004], [3.72, 4.202, 4.335], [5.99, 9.39, 12.155], [8.612, 0.3, 0.653], [11.3, 10.558, 4.949], [10.179, 1.063, 10.601], [3.947, 10.037, 0.622], [0.91, 3.072, 1.718], [3.539, 0.708, 5.788], [9.987, 8.119, 2.029], [9.645, 3.349, 10.716], [11.858, 4.869, 1.026], [3.004, 8.446, 13.713], [10.302, 13.941, 3.903], [2.961, 9.393, 5.389], [13.974, 5.5, 4.423], [1.73, 7.277, 8.528], [1.695, 6.908, 2.561], [0.432, 1.784, 5.557], [13.41, 4.852, 9.665], [9.938, 13.201, 1.695], [9.217, 12.755, 7.212], [4.281, 4.648, 0.619], [9.78, 10.143, 11.958], [3.802, 0.351, 9.452], [11.733, 12.675, 9.446], [14.145, 1.17, 9.151], [11.938, 2.306, 3.269], [3.41, 3.898, 8.133], [14.21, 8.645, 5.528], [12.368, 6.816, 8.917], [5.595, 13.203, 14.328], [12.074, 13.468, 13.312], [5.893, 7.908, 2.682], [7.823, 5.668, 14.417], [6.394, 13.958, 4.947], [13.066, 2.64, 12.535], [7.73, 10.835, 3.803]]}}, "run_times": ["melt and quench on a learned NEP in LAMMPS, and an anneal on PET-MAD-S 1.6, 6 runs (100 atoms): 773 to 812 s each on 4 vCPUs (AMD EPYC).", "r²SCAN+rVV10 relaxation in VASP, 6 runs (100 atoms): 304 to 6,963 s each on 16 vCPUs (AMD EPYC).", "r²SCAN response to a field in VASP, 4 runs (100 atoms): 1,113 to 3,417 s each on 16 vCPUs (AMD EPYC, Intel Xeon).", "r²SCAN+rVV10 force constants in VASP, 4 runs (100 atoms): 446 to 723 s each on 16 vCPUs (AMD EPYC, Intel Xeon).", "r²SCAN+rVV10 elastic constants in VASP, 6 runs (100 atoms): 644 to 1,140 s each on 16 vCPUs (AMD EPYC, Intel Xeon).", "HSE06 levels in VASP, 4 runs (100 atoms): 170 to 232 s each on 16 vCPUs (AMD EPYC).", "r²SCAN optical spectrum in VASP, 4 runs (100 atoms): 441 to 641 s each on 16 vCPUs (AMD EPYC)."]}